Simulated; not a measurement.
{"formula": "Yb2Co(SO4)2(TeO3)2", "space_group": "P-1", "property": "refractive index and optical absorption", "method": {"name": "r²SCAN+U by independent particles, moved to HSE06's gap, without excitons, local fields, phonons or spin–orbit coupling", "program": "dft", "known_error": "We have no test on compounds of ytterbium, and in our tests on 54 other crystals with direct gaps over 1.2 eV, it missed the refractive index measured below the gap by 3% on average."}, "notes": ["Spin–orbit coupling, which is left out, splits a partly filled f shell, and may change the gap and this spectrum markedly.", "HSE06 can hold up moments and open a false gap in a compound that is really a metal, as many with one d electron or a mixed valence are.", "The onsets share the error of HSE06's gap. In our tests on 44 magnetic insulators of 3d metals, HSE06 missed the measured gap, mostly an edge of absorption, by 0.7 eV on average, and was usually too wide.", "Coordinates of k are in the reciprocal axes of the conventional cell.", "The remaining notes are on the crystal's structure and ground state.", "r²SCAN binds trivalent Yb too weakly, by about 0.6 eV for each Yb atom beyond its usual error, and divalent YbCl₂ by 0.4, in our tests against measurement. It also puts Yb's filled 4f levels too high, which narrows the gap of a compound of divalent Yb or closes it.", "Beside the open 4f shell of trivalent Ce, Eu or Yb, the gap in r²SCAN+U usually opens at the 4f levels, and was 4 to 8 times too narrow in our tests on five oxides.", "r²SCAN+U can choose the wrong magnetic order, or give one to a crystal that really has none."], "caution": "Some of these results are doubtful; see the notes after them.", "values": {"refractive_index_at_long_wavelengths": 1.73, "electronic_permittivity": 3.0, "refractive_index_at_589_nm": 1.76, "refractive_index_at_589_nm_by_polarisation": {"at 25° from c": 1.7, "at 46° from b": 1.78, "nearly perpendicular to the bc plane": 1.79}, "birefringence_at_long_wavelengths": 0.081, "birefringence_at_589_nm": 0.092, "abbe_number": 33, "onset_of_direct_absorption_at_1_per_μm_eV": 3.67, "onset_above_band_gap_eV": 0.4, "onset_of_direct_absorption_at_10_per_μm_eV": 3.69, "direct_absorption_at_589_nm_per_μm": 0, "efficiency_of_an_ideal_solar_cell_0.5_μm_thick_by_direct_absorption_percent": 0.6}, "structure": {"cell": {"a": 5.424, "b": 8.085, "c": 8.021, "alpha": 112.78, "beta": 107.15, "gamma": 96.86}, "sites": [["Yb", "2i", 0.339, 0.2668, 0.4722], ["Co", "1a", 0, 0, 0], ["Te", "2i", 0.3661, 0.7319, 0.8468], ["S", "2i", 0.0839, 0.783, 0.2734], ["O", "2i", 0.0519, 0.8008, 0.7607], ["O", "2i", 0.0385, 0.2182, 0.918], ["O", "2i", 0.1258, 0.3135, 0.6877], ["O", "2i", 0.2073, 0.9747, 0.4296], ["O", "2i", 0.2954, 0.6827, 0.2697], ["O", "2i", 0.3635, 0.5709, 0.6023], ["O", "2i", 0.4014, 0.0826, 0.1656]], "relaxed_in": "r²SCAN+U (U = 2.3 eV on Co)", "starting_structure": "a calculated one from the Alexandria database"}, "ground_state": {"method": "r²SCAN+U", "program": "dft", "energy_above_hull_meV_per_atom": 0, "magnetic_order": "ferrimagnetic", "kind_of_order_is_decided_in_this_method": false}, "notes_on_the_results": {"notes": ["The shift to HSE06's gap, of 3.30 eV, is probably set by d or f levels. It would then be false for the other transitions, and this spectrum far from the real one.", "Every transition is moved up by 3.30 eV, which makes the least direct gap 3.67 eV, as in HSE06. The band gap in HSE06 is 3.27 eV, and without a phonon or the flip of a spin nothing is absorbed between the two.", "The transition across r²SCAN+U's least direct gap, at the zone-boundary point k = (0, 0, 0.5), is forbidden or nearly so: its Kane energy 2|p|²/m is under 0.01 eV. No transition at that point up to 3.0 eV higher has a mean Kane energy of 1 eV. But absorption is strong just above that gap, so the transition across the least direct gap doesn't describe the edge.", "Up to 11 eV, the mean ε₂, smoothed by 0.1 eV, has peaks of 1.0 at 3.8 eV, 0.57 at 4.9 eV and 2.7 at 9.1 eV.", "The shift exceeds the gap that it corrects, so the strength of the absorption near the edge is uncertain. Where that absorption is strong, the index is uncertain too, even at long wavelengths. In a magnet one shift for all transitions is crude, and those within an ion's own shell, which colour many such crystals, are missing. If p, d or f levels of Te form a band edge, spin–orbit coupling mixes them, which can brighten a weak or forbidden transition, though not one that parity forbids. r²SCAN+U misplaces the f levels of Yb, so the transitions from or to them are unreliable.", "The remaining notes are on the crystal's structure and ground state.", "The magnetic order is undecided, since the lowest states are too close to rank with confidence."]}, "run_times": {"this_property": ["HSE06 single point with band energies, with its SCF unconverged (21 atoms, 36 k-points, bands at 7 k-points, spin-polarised): 3.9 min on 16 vCPUs (Intel Xeon).", "HSE06 single point with band energies, 2 runs (21 atoms, 36 k-points, bands at 7 k-points, spin-polarised): 24 to 25 min each on 16 vCPUs (Intel Xeon).", "PBEsol+U single point, 2 runs (21 atoms, 12 k-points, spin-polarised): 26 to 91 s each on 4 vCPUs (AMD EPYC).", "PBEsol+U search for the lowest filling of the orbitals (21 atoms, 12 k-points, spin-polarised, light settings): 2.0 min on 4 vCPUs (AMD EPYC).", "r²SCAN+U single point with independent-particle optics, 2 runs (21 atoms, 160 k-points, spin-polarised): 8.5 min (1 k-point for the optics, 40 empty bands) and 25 min (79 empty bands, k·p interpolation between the k-points) on 16 vCPUs (Intel Xeon).", "Together these used 23 vCPU-hours."]}}